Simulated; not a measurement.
{"formula": "YNiCu11", "space_group": "C2/m", "property": "orbital make-up of the electronic states", "method": {"name": "r²SCAN, with Löwdin's projections of the states", "program": "our DFT code", "known_error": "In our tests on 61 crystals, our DFT code and VASP agreed within 0.05 eV on a centre and 1 point on a share nine times in ten, but another choice of orbitals often changes a share by 10 to 60% of itself, and typically moves a centre by 0.1 eV, or by 0.3 for an early metal's d and 0.7 for a metal's p."}, "notes": ["Our DFT code projects the states on free atoms' orbitals, made orthogonal by Löwdin's method, and our own script averages over energy, so counts and shares are approximate.", "A shell's centre is the mean energy of the middle 80% of its filled states, over all its element's atoms, and its marks are the means around their 10% and 90% points. Its count includes its share of the bonds, so a formally empty shell has one too.", "Energies are from the Fermi level, and states are counted down to −12 eV, or −17 for Y 4d. A shell may have gaps between its marks, so its centre is a mean and needn't be a level. Weight in a distant band can pull a mark far out, and the centre too.", "Densities of states are of both spins, and are converged to about 5%, except beside narrow peaks and in dips. Those at the Fermi level are averaged over about 0.1 eV, so beside a steep edge they take in its tail.", "The d shell of Y is wide enough to take in part of the neighbours' states, so its weight in the filled states and at the Fermi level can be too high."], "caution": "Some of these results are doubtful; see the notes after them.", "values": {"filled_shells": {"Y 4d": {"electrons_per_atom": 2.2, "centre_eV": -3.04, "lower_mark_eV": -5.7, "upper_mark_eV": -0.4}, "Ni 3d": {"electrons_per_atom": 9.0, "centre_eV": -1.68, "lower_mark_eV": -3.8, "upper_mark_eV": -0.7}, "Cu 3d": {"electrons_per_atom": 9.8, "centre_eV": -3.1, "lower_mark_eV": -4.5, "upper_mark_eV": -1.8}}, "states_at_the_fermi_level_per_eV_per_atom": 0.38, "mean_states_per_eV_per_atom_in_ranges_from_the_fermi_level": {"−1.5 to 0 eV": 0.71, "−0.3 to 0 eV": 0.39, "0 to 0.3 eV": 0.36, "0 to 1.5 eV": 0.4}, "shares_at_the_fermi_level_percent": {"Cu 3d": 24, "Y 4d": 14, "Ni 3d": 12, "the rest": 50}, "states_at_the_fermi_level_per_eV_per_atom_of_its_element": {"Y 4d": 0.71, "Ni 3d": 0.6, "Cu 3d": 0.11}}, "structure": {"cell": {"a": 4.776, "b": 11.832, "c": 6.327, "beta": 111.51}, "sites": [["Y", "2a", 0, 0, 0], ["Ni", "2c", 0, 0, 0.5], ["Cu", "2d", 0, 0.5, 0.5], ["Cu", "4e", 0.25, 0.25, 0], ["Cu", "8j", 0.1127, 0.3883, 0.2247], ["Cu", "8j", 0.1711, 0.1764, 0.3569]], "relaxed_in": "r²SCAN", "starting_structure": "a calculated one from the Alexandria database"}, "ground_state": {"method": "r²SCAN", "program": "our DFT code", "energy_above_hull_meV_per_atom": 22, "magnetic_order": "none"}, "notes_on_the_results": {"notes": ["Within 1.5 eV of the Fermi level the density of states, per eV and atom and averaged over about 0.1 eV, is highest (1.33) at −1.30 eV. Within 1.5 eV of the Fermi level it is lowest (0.32) at +0.40 eV.", "The rest of the states lies in shells that aren't named, such as most elements' outer s, or in no orbital, as between the atoms. At the Fermi level it is so large that the named shells are a poor description. Most metals' empty p shells aren't projected on, so their neighbours' counts and shares take in part of that weight."]}, "run_times": {"this_property": ["Our DFT code, r²SCAN single point with density of states (13 atoms, 486 k-points, 2,816-point k-mesh for the density of states): 92 s on 16 vCPUs (AMD EPYC)."]}}